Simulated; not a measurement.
{"formula": "Cs2CdSn3Se8", "space_group": "P2_12_12_1", "property": "relaxed structure and ground state", "method": {"name": "rev-vdW-DF2", "program": "VASP 6.6.1", "in_general": "The crystal is relaxed with density functional theory in VASP, a plane-wave PAW code, using rev-vdW-DF2, a nonlocal van der Waals functional, with spin. DFT starts from a learned potential's guess (PET-MAD or PET-OMat) where that lies near the starting structure, and from the starting structure too where the guess goes far. A few collinear magnetic orders are tried wherever a moment survives, and the relaxation keeps the starting symmetry unless such an order lowers it. All this is at 0 K, for perfectly ordered crystals, without zero-point energy, spin–orbit coupling or a Hubbard U. VASP gives the energies, forces and stresses, and our own optimiser moves the atoms and the cell, with the stress corrected for the finite cutoff."}, "values": {"volume_Å3_per_atom": 33.47, "density_g_per_cm3": 4.84, "formation_energy_eV_per_atom": -0.651, "band_gap_eV": 0.94, "least_direct_gap_eV": 0.94, "magnetic_order": "none"}, "structure": {"cell": {"a": 7.98, "b": 12.633, "c": 18.593}, "sites": [["Cs", "4a", 0.242, 0.1838, 0.1572], ["Cs", "4a", 0.2499, 0.8813, 0.0491], ["Cd", "4a", 0.0164, 0.9971, 0.3456], ["Sn", "4a", 0.0066, 0.4798, 0.6532], ["Sn", "4a", 0.2331, 0.4224, 0.9836], ["Sn", "4a", 0.2407, 0.44, 0.3234], ["Se", "4a", 0.011, 0.1203, 0.9505], ["Se", "4a", 0.0185, 0.1116, 0.7381], ["Se", "4a", 0.0281, 0.8718, 0.2294], ["Se", "4a", 0.0378, 0.8658, 0.4584], ["Se", "4a", 0.2351, 0.6343, 0.1601], ["Se", "4a", 0.235, 0.6247, 0.9564], ["Se", "4a", 0.2429, 0.857, 0.8509], ["Se", "4a", 0.2448, 0.6425, 0.3514]], "relaxed_in": "rev-vdW-DF2", "starting_structure": "a measured one from the Crystallography Open Database", "before_relaxation": {"space_group": "P2_12_12_1", "cell": {"a": 7.934, "b": 12.734, "c": 18.539}, "sites": [["Cs", "4a", 0.2448, 0.1832, 0.1571], ["Cs", "4a", 0.2498, 0.8736, 0.0512], ["Cd", "4a", 0.0209, 0.9972, 0.3468], ["Sn", "4a", 0.01, 0.4796, 0.6529], ["Sn", "4a", 0.2336, 0.427, 0.9847], ["Sn", "4a", 0.2373, 0.4468, 0.3217], ["Se", "4a", 0.0069, 0.115, 0.9499], ["Se", "4a", 0.0128, 0.1049, 0.7381], ["Se", "4a", 0.0255, 0.8781, 0.2302], ["Se", "4a", 0.0344, 0.8698, 0.4599], ["Se", "4a", 0.2333, 0.6292, 0.1587], ["Se", "4a", 0.2357, 0.6217, 0.9516], ["Se", "4a", 0.2375, 0.8613, 0.8516], ["Se", "4a", 0.241, 0.6423, 0.3559]]}}, "measured": ["Measured at an unlisted temperature: a = 7.934 Å, b = 12.734 Å and c = 18.539 Å (Morris et al., Chemistry of Materials, 2013; COD 4001813). The relaxed volume is 0.1% larger. In the measured cell, the relaxed fractional coordinates put every atom within 0.11 Å of its measured place."], "notes_on_the_results": {"notes": ["Relaxed Cs₂CdSn₃Se₈: space group P2_12_12_1, 56 atoms in the primitive cell, 33.47 Å³ per atom, 4.84 g/cm³", "Neighbours: Cs1 has 11 Se at 3.64 to 4.50 Å, 1 Cs at 4.32 Å, 4 Sn at 4.42 to 4.70 Å and 2 Cd at 4.46 and 4.59 Å [1 more Se at 5.14 Å]. Cs2 has 9 Se at 3.67 to 4.11 Å. Cd has 4 Se (1 at 2.65, 1 at 2.66 and 2 at 2.68 Å) [CdSe₄ tetrahedron, angles 95 to 119°]. Sn1, Sn2 and Sn3 have 4 Se at 2.51 to 2.63 Å [SnSe₄ tetrahedron, angles 97 to 118°]. Se1 and Se6 have 2 Sn at 2.59 to 2.62 Å (83 to 99° apart) and 3 Cs at 3.67 to 4.34 Å. Se2 has 2 Sn at 2.58 and 2.63 Å (97° apart) and 3 Cs (1 at 3.92, 1 at 3.97 and 1 at 4.45 Å). Se3 has 1 Sn at 2.51 Å, 1 Cd at 2.68 Å (Sn–Se–Cd 95°) and 3 Cs (1 at 3.79, 1 at 3.84 and 1 at 4.50 Å). Se4 has 1 Sn at 2.52 Å, 1 Cd at 2.68 Å (Sn–Se–Cd 96°) and 3 Cs (1 at 3.86, 1 at 3.99 and 1 at 4.14 Å). Se5 has 1 Sn at 2.52 Å, 1 Cd at 2.65 Å (Sn–Se–Cd 104°) and 1 Cs at 3.74 Å. Se7 has 1 Sn at 2.53 Å, 1 Cd at 2.66 Å (Sn–Se–Cd 98°) and 2 Cs at 3.64 and 3.70 Å. Se8 has 2 Sn at 2.60 and 2.61 Å (83° apart) and 2 Cs at 3.92 and 4.13 Å. The shortest Sn–Sn distance is 3.45 Å and Cd–Sn 3.82 Å.", "Formation energy: −0.651 eV per atom, from bcc Cs (space group Im-3m), hcp Cd (space group P6_3/mmc), grey Sn (space group Fd-3m) and trigonal Se (space group P3_121).", "Magnetism: no moments survive from a start with parallel spins.", "Band gap (rev-vdW-DF2): 0.94 eV, direct, at Γ."]}, "run_times": {"this_calculation": ["The learned potential PET-MAD, first guess at the structure, which DFT may not use (56 atoms): 19 s on 4 vCPUs (AMD EPYC).", "VASP, rev-vdW-DF2 single point, 3 runs (56 atoms): from 12 min (4 k-points, spin-polarised, light settings) to 19 min (16 k-points) on 32 vCPUs (AMD EPYC), summing to 45 min.", "The learned potential PET-OMat, finite-difference Hessian to precondition DFT's relaxation, 2 runs (56 atoms): 23 to 26 s each on 4 vCPUs (AMD EPYC).", "VASP, rev-vdW-DF2 relaxation, 2 runs (56 atoms): 49 min (6 k-points, 3 steps) and 73 min (4 k-points, 6 steps) on 32 vCPUs (AMD EPYC).", "VASP, rev-vdW-DF2 single point with band energies (56 atoms, 12 k-points, bands at 58 k-points): 5.0 h on 32 vCPUs (AMD EPYC).", "Together these used 251 vCPU-hours."]}}